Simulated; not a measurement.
{"formula": "K2PdSe2", "space_group": "Immm", "property": "spin–orbit splittings at the band edges", "method": {"name": "r²SCAN with spin–orbit coupling", "program": "dft", "known_error": "In our tests on 11 semiconductors with no atom heavier than tellurium, r²SCAN's split-off energies were typically 5% under the measured ones (in Carrier and Wei, arXiv:cond-mat/0403409), while its gaps are usually too narrow, and its spin splittings have had only one test against measurement (Sakano et al., arXiv:1205.3005)."}, "notes": ["The bands, and so the gap, were made self-consistent with spin–orbit coupling, with no atom moved.", "The crystal has an inversion, which with time reversal keeps every level twofold, so no band's spins are split.", "Coordinates of k are in the reciprocal axes of the conventional cell."], "caution": "The crystal's structure or ground state is in some doubt; see the notes after the results.", "structure": {"cell": {"a": 3.752, "b": 7.364, "c": 9.572}, "sites": [["K", "4i", 0, 0, 0.3033], ["Pd", "2b", 0, 0.5, 0.5], ["Se", "4g", 0, 0.2227, 0]], "relaxed_in": "r²SCAN+rVV10", "starting_structure": "a calculated one from the Materials Project"}, "values": {"r²SCAN_gap_without_the_coupling_eV": 1.05, "r²SCAN_gap_with_the_coupling_eV": 1.04, "valence_top_at": "zone-boundary point k = (0, 0, 1)", "conduction_bottom_at": "near k = (0.26, 0.5, 0)", "valence_spin_splitting_meV": 0, "valence_spin_splitting_coefficient_α_eV_Å": 0, "conduction_spin_splitting_meV": 0, "conduction_spin_splitting_coefficient_α_eV_Å": 0}, "ground_state": {"method": "r²SCAN+rVV10", "program": "dft", "energy_above_hull_meV_per_atom": 0, "magnetic_order": "none"}, "notes_on_the_results": {"notes": ["Without the coupling, neither edge is a threefold level that lies clear of the other bands, so no split-off energy is given.", "The remaining notes are on the crystal's structure and ground state.", "Learned potentials relaxed some other structures of this formula and put them higher, and DFT didn't calculate them, so one may still be lower.", "At its size, the gap in r²SCAN+rVV10 is typically 20 to 40% too narrow, by our tests, and can be under half the real one."]}, "run_times": {"this_property": ["r²SCAN single point, 2 runs (5 atoms): 5 s (72 k-points) and 8 s (288 k-points) on 4 vCPUs (AMD EPYC).", "r²SCAN single point with band energies, 3 runs (5 atoms, 72 k-points): from 7 s (bands at 55 k-points) to 9 s (bands at 102 k-points) on 4 vCPUs (AMD EPYC), summing to 23 s.", "r²SCAN+SOC single point with band energies (5 atoms, 72 k-points, with a search for the band edges over many further k-points): 8 s on 16 vCPUs (AMD EPYC).", "Together these used 4.5 vCPU-minutes."]}}